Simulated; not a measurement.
{"formula": "TaCoRuAl", "space_group": "F-43m", "property": "relaxed structure and formation energy", "method": {"name": "r²SCAN", "program": "dft", "known_error": "On magnetic metals in our tests, it missed measured formation enthalpies by 0.08 eV per atom and volumes by 2% on average. Its competing phases and elements may have used any of our builds. Put on one zero, their energies agreed within 0.13 meV per atom in nine of ten, but about one magnetic run in fifty ended in another state."}, "notes": ["A learned potential took the relaxation's first steps, and DFT finished it. No distortion of lower symmetry was looked for, except any that an order of spins or orbitals brings, so the crystal may be unstable against one.", "The values with spin–orbit coupling rest on a further run, with no atom moved and the spins started along c. All the others leave it out.", "The hull is built from a list of measured and predicted phases of these elements, in the same method. Most of those were relaxed by a learned potential and then loosely by DFT, which in a few left the potential's cell as it was.", "In our tests the cohesive energies of 22 transition metals missed by 0.4 eV per atom on average, and a compound carries its elements' errors in proportion.", "The states at the Fermi level are averaged over about 0.1 eV.", "Our list of phases has no other structure of this formula, so none was compared.", "r²SCAN puts the magnetic metals Cr, Fe and Co too low in energy beside many of their compounds, so one that has been made can seem unstable, most of all where that element is among its competing phases. In our tests, the formation energies of CoSb, Co₂P, Zr₂Co, HfCo₂, FeGe, FeSi and Cr₃Si lay about 0.1 to 0.2 eV per atom above measured ones, but those of Pt's alloys with Cr or Fe (CrPt₃, FePt, FePt₃ and Fe₃Pt) lay about as far below.", "r²SCAN can give a metal moments that are too large, or that the real one lacks, and can choose the wrong order."], "values": {"formation_energy_eV_per_atom": -0.593, "energy_above_hull_meV_per_atom": 73, "cohesive_energy_eV_per_atom": 6.24, "band_gap_eV": 0.0, "states_at_fermi_level_per_eV_per_atom": 0.3, "unenhanced_sommerfeld_coefficient_mJ_per_K2_per_mol_of_atoms": 0.7, "density_g_per_cm3": 10.98, "volume_Å3_per_atom": 13.91, "magnetic_order": "antiferromagnetic", "kind_of_order_is_decided_in_this_method": true, "net_moment_μB_per_formula_unit": 0.0, "formation_energy_with_spin_orbit_eV_per_atom": -0.596, "band_gap_with_spin_orbit_eV": 0.0, "states_at_fermi_level_with_spin_orbit_per_eV_per_atom": 0.3, "dimensions_of_bonding": 3, "is_polar": false, "nearest_neighbours_Å": {"Co–Al": 2.62, "Ta–Co": 2.62, "Ta–Ru": 2.62}, "neighbours": {"Ta": "4 Co at 2.62 Å, 4 Ru at 2.62 Å and 6 Al at 3.03 Å", "Co": "4 Al at 2.62 Å, 4 Ta at 2.62 Å and 6 Ru at 3.03 Å", "Ru": "4 Ta at 2.62 Å, 4 Al at 2.62 Å and 6 Co at 3.03 Å", "Al": "4 Co at 2.62 Å, 4 Ru at 2.62 Å and 6 Ta at 3.03 Å"}, "lowest_mixture_of_other_formulas": [{"formula": "Co2TaAl", "space_group": "Fm-3m", "share_of_atoms": 0.5, "formation_energy_eV_per_atom": -0.5, "structure_is_from": "the Materials Project"}, {"formula": "Ru2TaAl", "space_group": "Fm-3m", "share_of_atoms": 0.5, "formation_energy_eV_per_atom": -0.833, "structure_is_from": "the Materials Project"}], "energy_above_that_mixture_meV_per_atom": 73}, "structure": {"cell": {"a": 6.06}, "sites": [["Ta", "4a", 0, 0, 0], ["Co", "4c", 0.25, 0.25, 0.25], ["Ru", "4d", 0.75, 0.75, 0.75], ["Al", "4b", 0.5, 0.5, 0.5]], "relaxed_in": "r²SCAN", "before_relaxation": {"source": "a calculated one from the Open Quantum Materials Database", "space_group": "F-43m", "cell": {"a": 6.087}, "sites": [["Ta", "4a", 0, 0, 0], ["Co", "4c", 0.25, 0.25, 0.25], ["Ru", "4d", 0.75, 0.75, 0.75], ["Al", "4b", 0.5, 0.5, 0.5]]}}, "notes_on_the_results": {"notes": ["The formation energy is relative to bcc Ta, ferromagnetic fcc Co (lower in r²SCAN than its usual form), hcp Ru and fcc Al.", "Its electrons could fill whole bands, but these overlap the next by at least 1.33 eV."]}, "run_times": {"relaxation_and_ground_state": ["The learned potential PET-OMat, first guess at the structure, which DFT may not use (4 atoms): 7 s on 4 vCPUs (AMD EPYC).", "r²SCAN single point, 7 runs: from 4 s (4 atoms, 6×6×6 k-mesh, spin-polarised) to 24 s (8 atoms, 768 k-points, spin-polarised) on 4 vCPUs (AMD EPYC), summing to 93 s.", "r²SCAN single point (16 atoms, 256 k-points, spin-polarised, light settings): 10 s on 16 vCPUs (AMD EPYC).", "r²SCAN relaxation (4 atoms, 9×9×9 k-mesh, spin-polarised, 2 steps): 12 s on 4 vCPUs (Intel Xeon).", "r²SCAN relaxation (4 atoms, 16×16×16 k-mesh, spin-polarised, 4 steps): 10 s on 16 vCPUs (AMD EPYC).", "r²SCAN single point with band energies (8 atoms, 768 k-points, bands at 193 k-points, spin-polarised): 20 s on 16 vCPUs (AMD EPYC).", "r²SCAN single point with density of states (8 atoms, 245 k-points, 1,960-point k-mesh for the density of states, spin-polarised): 13 s on 16 vCPUs (AMD EPYC).", "r²SCAN+SOC single point with density of states (8 atoms, 245 k-points, 1,960-point k-mesh for the density of states): 29 s on 16 vCPUs (Intel Xeon).", "Together these used 29 vCPU-minutes."]}}